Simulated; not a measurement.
{"material": "amorphous SiO₂/largely crystalline HfO₂ with an oxide layer of 75% Y and 25% Sc", "family": "dipole layers between amorphous silica and largely crystalline hafnia", "design": {"dopant": "Y", "codopant": "Sc", "share": 25}, "added_cations_1e14_per_cm2": {"Sc": 1.81, "Y": 5.44}, "method": "Learned potentials made this structure. NEP89 quenched the two films, and PET-MAD relaxed them, and then, with every mass set to 25 u, melted the middle of the stack at 5000 K, held it at 3200 K for 4.5 ps, cooled it to 1400 K in 9 ps and then to 100 K, and relaxed it. r²SCAN at 500 eV (PAW, Γ point, dipole correction) then relaxed it for up to 12 steps, towards 0.12 eV/Å. Atoms tagged 0 stayed where the potentials put them, and those tagged 2 moved as one body. The undoped stacks' and crystalline oxides' values were calculated beforehand in the DFT code, with the same PAW files. A threshold shift is the vacuum step of a blank, which is the same stack with a layer of HfO₂, less this stack's.", "check_against_measurements": "This method missed its check: for six elements, differences between mean shifts were 0.32 V off, where 0.25 was allowed and predicting no change gives 0.44. That supports a large change's direction, and not its size. The other quantities are unchecked. Measured with Sc alone, in other stacks: −0.05 V for a whole film of its oxide, with fixed charge taken out (Adachi et al., ECS Transactions 11(4), 157, 2007). Measured with Y alone, in other stacks: −0.14 V for 0.1 nm of its oxide, and −0.22 V for 0.7 nm (Zheng et al., IEEE Transactions on Electron Devices, 2022).", "limits": "There is no silicon channel, gate metal or fixed charge, and the layer was put at the interface by hand. The potentials have no explicit long-range electrostatics. PET-MAD's energies favour large dipoles more than r²SCAN's do, so it probably exaggerates differences between layers. The slab's free faces can set its gap. The melt's height is fixed by an assumed volume for each oxide, which the added thickness mostly repeats.", "note": "This is one small glass. Its step scatters from glass to glass by 0.6 to 1.2 V, depending on the layer, so only the mean of many is a prediction. A state's shares are as the DFT code divides it among the atoms, and another division would give other shares.", "zero_of_the_shifts": "The blank only adds HfO₂ to HfO₂, which should shift nothing, yet its vacuum step lies 0.26 ± 0.05 V from that of the stack with no layer, for an unknown cause. So the zero of these shifts is unsure by about that much, and those from the blank were mostly more negative than the measured ones.", "threshold_shift_of_all_cells_V": {"mean": -0.371, "standard_error": 0.071, "cells": 128, "mean_from_the_stack_with_no_layer": -0.106}, "r2SCAN": {"vacuum_step_hafnia_less_silica_eV": -1.919, "slab_gap_eV": 4.258, "highest_filled_state_shares": {"Si": 0.03, "O": 0.94, "Hf": 0.01, "Sc": 0.0, "Y": 0.02}, "lowest_empty_state_shares": {"Si": 0.0, "O": 0.4, "Hf": 0.59, "Sc": 0.0, "Y": 0.01}, "threshold_shift_V": 0.225, "largest_force_left_eV_per_angstrom": 0.081, "dopants": {"Sc": {"effective_coordination_number": 4.95, "oxygen_bond_angstrom": 2.103, "share_of_its_oxygens_on_Si": 0.55, "share_of_its_oxygens_on_Hf": 0.36}, "Y": {"effective_coordination_number": 5.13, "oxygen_bond_angstrom": 2.251, "share_of_its_oxygens_on_Si": 0.42, "share_of_its_oxygens_on_Hf": 0.54}}, "Si_O_Si_bridges": 43, "oxygens_on_one_Si": 10, "O_O_bonds": 0}, "structure_from_the_learned_potentials": {"cell_angstrom": [10.5, 10.5, 29.0], "elements": "Si O O O O O Si O O O O O Si Si O Si O O O Si O O O Si O Si Si Si O O Si Si O Si Si Si O O O Si Si O Si O O Si O O O O O Si O Si O O O O Si O Si O Si O O O O O O O O O O O O O O O Hf Hf O O O O O Hf Hf Hf Hf O O O O O O O Hf O Hf Hf O Hf O Hf Hf O O O O O Hf O O O O O O Hf O O O Hf O O Hf Hf O Hf O O Hf O Hf Hf O Hf O O O O O O Hf Hf O O O O Sc O O Y Y Sc Y O O Y O Y O Y O O", "tags": "11011111001111111000010010000111011000100000100000101010101000101110011111122212122121211121221121222221222111211212211212111112221221221112221111111111111111111111", "positions_angstrom": [[9.543, 1.675, 11.634], [1.334, 4.889, 12.854], [5.498, 1.942, 7.697], [5.343, 7.5, 11.664], [9.085, 0.13, 11.919], [3.602, 8.056, 9.732], [2.573, 6.894, 9.332], [2.942, 3.514, 11.171], [8.62, 5.064, 6.598], [3.021, 6.167, 7.904], [3.274, 1.24, 12.371], [6.928, 4.674, 10.943], [4.938, 8.592, 10.482], [6.767, 3.384, 11.88], [3.939, 5.168, 12.887], [8.226, 10.163, 13.205], [7.892, 7.063, 11.565], [2.45, 4.68, 5.695], [6.457, 4.384, 7.926], [3.416, 8.642, 6.159], [3.221, 0.674, 7.337], [8.31, 5.881, 9.139], [1.993, 8.897, 6.955], [6.089, 3.212, 6.875], [7.064, 2.343, 16.528], [8.752, 9.887, 7.22], [2.376, 6.126, 6.389], [6.188, 8.374, 7.71], [5.011, 3.895, 5.872], [3.739, 1.516, 9.76], [2.668, 4.93, 11.883], [3.822, 2.178, 11.204], [9.232, 0.253, 5.92], [8.2, 5.694, 10.743], [10.145, 5.08, 13.004], [0.744, 7.982, 7.481], [3.233, 3.182, 7.69], [9.786, 8.64, 7.392], [1.105, 7.54, 9.014], [7.53, 5.58, 7.714], [8.826, 3.444, 6.499], [0.48, 1.343, 7.538], [0.002, 1.269, 5.978], [3.533, 9.895, 5.128], [2.475, 5.965, 10.667], [3.462, 3.5, 6.091], [7.404, 2.807, 6.028], [4.726, 8.61, 7.092], [8.807, 0.345, 8.539], [3.287, 2.171, 5.184], [6.918, 9.32, 12.657], [3.953, 1.818, 8.239], [0.147, 2.061, 12.704], [2.821, 0.724, 5.731], [6.411, 3.913, 13.398], [9.991, 2.781, 5.571], [5.451, 2.416, 11.542], [9.069, 2.975, 8.041], [6.716, 7.665, 12.506], [6.768, 6.92, 7.292], [9.789, 1.638, 8.598], [0.836, 6.633, 6.551], [4.876, 4.341, 13.994], [7.237, 9.408, 7.046], [4.802, 9.975, 11.229], [10.167, 1.845, 10.142], [8.119, 2.524, 11.757], [3.229, 7.18, 5.478], [1.272, 0.677, 5.217], [9.543, 5.107, 11.468], [7.529, 0.968, 13.937], [6.1, 8.553, 9.314], [1.563, 3.648, 18.312], [9.178, 5.314, 20.196], [8.729, 1.733, 20.245], [10.081, 5.336, 23.822], [2.024, 5.342, 23.862], [7.592, 3.594, 22.054], [0.89, 2.033, 17.338], [0.876, 0.087, 23.442], [8.857, 8.858, 20.248], [10.118, 3.586, 21.865], [2.025, 8.836, 23.862], [9.212, 7.151, 18.312], [4.826, 5.348, 23.804], [10.218, 0.013, 19.711], [3.456, 8.841, 22.327], [0.13, 3.818, 19.775], [2.766, 5.26, 18.068], [3.658, 8.816, 20.22], [4.827, 1.848, 23.805], [2.428, 1.944, 16.131], [10.118, 7.088, 21.866], [4.867, 7.093, 21.845], [0.634, 1.772, 19.464], [4.027, 5.322, 20.108], [8.709, 5.344, 22.35], [5.977, 9.152, 19.287], [8.708, 1.844, 22.349], [0.876, 7.089, 23.444], [7.594, 7.096, 22.054], [6.117, 0.096, 23.437], [4.826, 8.846, 23.801], [2.834, 10.044, 16.141], [0.878, 3.588, 23.444], [2.338, 0.088, 22.044], [4.866, 3.591, 21.849], [7.928, 5.649, 16.352], [10.385, 7.899, 16.04], [4.181, 3.738, 17.918], [6.118, 3.595, 23.437], [8.958, 9.192, 14.223], [6.728, 6.742, 18.951], [7.266, 5.346, 23.866], [3.689, 1.887, 20.239], [2.34, 3.591, 22.047], [10.081, 8.844, 23.821], [7.71, 8.616, 18.466], [6.855, 3.906, 19.054], [2.028, 1.838, 23.862], [5.949, 1.556, 19.102], [6.118, 7.096, 23.434], [7.3, 8.377, 16.535], [5.016, 5.198, 15.321], [4.904, 7.269, 19.692], [8.101, 5.367, 18.27], [1.365, 10.281, 14.77], [3.458, 1.841, 22.33], [7.269, 1.847, 23.872], [7.59, 0.098, 22.055], [4.984, 3.424, 19.714], [7.266, 8.847, 23.868], [3.456, 5.343, 22.329], [4.522, 0.095, 19.6], [2.338, 7.091, 22.042], [8.708, 8.847, 22.348], [0.907, 8.931, 19.725], [1.976, 5.583, 16.358], [3.952, 0.256, 17.718], [4.865, 0.094, 21.848], [10.086, 1.838, 23.818], [10.116, 0.084, 21.863], [10.472, 7.237, 19.848], [7.783, 2.075, 18.481], [6.734, 7.136, 14.023], [9.946, 1.847, 15.919], [3.339, 8.196, 15.58], [4.331, 0.294, 15.032], [8.623, 7.176, 15.191], [8.743, 0.028, 18.129], [9.354, 3.55, 18.194], [4.724, 2.15, 16.407], [5.367, 7.18, 15.958], [8.345, 2.681, 14.957], [1.464, 7.028, 14.98], [4.221, 2.898, 14.32], [9.392, 4.04, 13.965], [9.927, 10.0, 16.007], [1.24, 5.707, 19.53], [1.849, 1.764, 13.936], [10.074, 6.502, 13.783], [5.272, 0.454, 13.085], [1.036, 0.019, 17.486], [4.131, 6.869, 17.915]]}, "structure_after_r2SCAN": {"cell_angstrom": [10.5, 10.5, 29.0], "elements": "Si O O O O O Si O O O O O Si Si O Si O O O Si O O O Si O Si Si Si O O Si Si O Si Si Si O O O Si Si O Si O O Si O O O O O Si O Si O O O O Si O Si O Si O O O O O O O O O O O O O O O Hf Hf O O O O O Hf Hf Hf Hf O O O O O O O Hf O Hf Hf O Hf O Hf Hf O O O O O Hf O O O O O O Hf O O O Hf O O Hf Hf O Hf O O Hf O Hf Hf O Hf O O O O O O Hf Hf O O O O Sc O O Y Y Sc Y O O Y O Y O Y O O", "tags": "11011111001111111000010010000111011000100000100000101010101000101110011111122212122121211121221121222221222111211212211212111112221221221112221111111111111111111111", "positions_angstrom": [[9.441, 1.526, 11.519], [1.388, 4.474, 12.632], [5.498, 1.942, 7.697], [5.398, 7.378, 11.6], [9.007, -0.037, 11.607], [3.596, 8.026, 9.748], [2.562, 6.877, 9.339], [3.06, 3.513, 10.768], [8.62, 5.064, 6.598], [3.021, 6.167, 7.904], [3.331, 1.441, 12.39], [7.043, 4.639, 10.682], [4.935, 8.54, 10.496], [6.811, 3.41, 11.674], [3.94, 4.811, 12.834], [8.318, 9.986, 12.999], [7.996, 7.013, 11.446], [2.45, 4.68, 5.695], [6.457, 4.384, 7.926], [3.416, 8.642, 6.159], [3.221, 0.674, 7.337], [8.431, 5.936, 9.029], [1.993, 8.897, 6.955], [6.089, 3.212, 6.875], [7.622, 2.099, 16.284], [8.752, 9.887, 7.22], [2.376, 6.126, 6.389], [6.188, 8.374, 7.71], [5.011, 3.895, 5.872], [3.796, 1.354, 9.732], [2.734, 4.754, 11.73], [3.883, 2.178, 11.09], [9.232, 0.253, 5.92], [8.313, 5.668, 10.605], [10.298, 4.988, 12.794], [0.744, 7.982, 7.481], [3.233, 3.182, 7.69], [9.786, 8.64, 7.392], [1.103, 7.532, 9.017], [7.53, 5.58, 7.714], [8.826, 3.444, 6.499], [0.48, 1.343, 7.538], [0.002, 1.269, 5.978], [3.533, 9.895, 5.128], [2.472, 5.966, 10.702], [3.462, 3.5, 6.091], [7.404, 2.807, 6.028], [4.726, 8.61, 7.092], [8.807, 0.345, 8.539], [3.287, 2.171, 5.184], [6.952, 9.194, 12.569], [3.953, 1.818, 8.239], [-0.184, 1.786, 12.833], [2.821, 0.724, 5.731], [6.553, 4.078, 13.127], [9.991, 2.781, 5.571], [5.499, 2.452, 11.38], [9.069, 2.975, 8.041], [6.8, 7.553, 12.391], [6.768, 6.92, 7.292], [9.789, 1.638, 8.598], [0.836, 6.633, 6.551], [5.091, 4.203, 13.907], [7.237, 9.408, 7.046], [4.737, 9.882, 11.312], [10.231, 1.835, 10.138], [8.084, 2.437, 11.588], [3.229, 7.18, 5.478], [1.272, 0.677, 5.217], [9.647, 5.035, 11.29], [7.7, 0.802, 13.763], [6.085, 8.572, 9.317], [2.135, 3.358, 18.142], [9.695, 5.06, 19.961], [9.174, 1.435, 19.994], [10.621, 5.086, 23.579], [2.564, 5.092, 23.618], [8.132, 3.344, 21.81], [1.278, 1.855, 17.154], [1.416, -0.163, 23.199], [9.362, 8.611, 19.994], [10.658, 3.336, 21.622], [2.565, 8.586, 23.618], [9.683, 6.874, 18.08], [5.365, 5.098, 23.56], [10.704, -0.24, 19.42], [3.996, 8.591, 22.084], [0.662, 3.6, 19.56], [3.237, 5.019, 17.77], [4.151, 8.566, 19.995], [5.367, 1.598, 23.562], [2.78, 1.669, 15.887], [10.658, 6.838, 21.622], [5.406, 6.843, 21.602], [1.098, 1.544, 19.285], [4.522, 5.066, 19.869], [9.249, 5.094, 22.106], [6.44, 8.901, 19.022], [9.248, 1.594, 22.106], [1.416, 6.839, 23.201], [8.134, 6.846, 21.811], [6.657, -0.154, 23.194], [5.365, 8.596, 23.558], [3.111, 9.888, 15.955], [1.417, 3.338, 23.201], [2.878, -0.162, 21.8], [5.406, 3.341, 21.606], [8.294, 5.453, 16.163], [10.627, 7.736, 15.802], [4.693, 3.522, 17.643], [6.658, 3.345, 23.193], [9.174, 9.047, 13.945], [7.21, 6.48, 18.752], [7.805, 5.096, 23.623], [4.229, 1.651, 20.011], [2.88, 3.341, 21.804], [10.621, 8.594, 23.578], [8.178, 8.341, 18.236], [7.366, 3.627, 18.864], [2.567, 1.588, 23.618], [6.345, 1.304, 18.634], [6.658, 6.846, 23.191], [7.693, 8.187, 16.324], [5.091, 5.197, 15.144], [5.384, 7.018, 19.459], [8.574, 5.108, 18.036], [1.639, 10.045, 14.543], [3.997, 1.591, 22.086], [7.808, 1.597, 23.628], [8.13, -0.152, 21.812], [5.463, 3.204, 19.449], [7.805, 8.597, 23.624], [3.996, 5.093, 22.086], [4.994, -0.163, 19.37], [2.877, 6.841, 21.799], [9.248, 8.597, 22.105], [1.397, 8.675, 19.442], [2.216, 5.365, 16.189], [4.219, -0.021, 17.581], [5.405, -0.156, 21.605], [10.625, 1.588, 23.575], [10.656, -0.166, 21.619], [10.96, 6.99, 19.594], [8.25, 1.813, 18.232], [6.939, 6.986, 13.884], [10.471, 1.689, 15.561], [3.551, 8.015, 15.453], [4.765, -0.027, 14.969], [8.886, 6.965, 14.95], [9.159, -0.22, 17.87], [9.905, 3.272, 17.948], [5.263, 1.778, 16.325], [5.621, 7.139, 15.751], [8.797, 2.42, 14.608], [1.751, 6.853, 14.817], [4.889, 2.652, 14.329], [9.466, 4.08, 13.81], [10.193, 9.807, 15.736], [1.746, 5.474, 19.265], [1.716, 1.588, 13.859], [10.421, 6.425, 13.515], [5.409, 0.502, 13.015], [1.311, -0.166, 17.286], [4.543, 6.662, 17.712]]}, "run_times": ["melt and quench of 2 cells with the learned potential PET-MAD, 64 runs (164 atoms): 2,374 to 6,176 s each on 4 vCPUs (AMD EPYC, Intel Xeon).", "r²SCAN relaxation, 128 runs (164 atoms): 116 to 1,543 s each on 16 vCPUs (AMD EPYC, Intel Xeon).", "HSE06 single point, 4 runs (164 atoms): 417 to 856 s each on 16 vCPUs (AMD EPYC, Intel Xeon)."]}